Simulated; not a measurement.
{"formula": "K2TaO3F", "space_group": "I4mm", "property": "band gap", "method": {"name": "HSE06, without phonons or spin–orbit coupling, but for the values that name the coupling", "program": "dft", "known_error": "In our tests on 25 oxides of early transition metals to which it gave 2 to 4 eV, HSE06 missed the measured gap, mostly an edge of absorption, by 0.4 eV on average, and was usually too wide."}, "notes": ["The change that spin–orbit coupling makes to the gap is from HSE06 made self-consistent with it.", "Coordinates of k are in the reciprocal axes of the conventional cell."], "values": {"band_gap_eV": 3.84, "gap_type": "indirect", "valence_top_at": "zone-boundary point k = (0.5, 0.5, 0.5)", "conduction_bottom_at": "Γ", "least_direct_gap_eV": 4.72, "least_direct_gap_at": "Γ", "band_gap_with_spin_orbit_eV": 3.84, "least_direct_gap_with_spin_orbit_eV": 4.62}, "structure": {"cell": {"a": 3.95, "c": 13.702}, "sites": [["K", "2a", 0, 0, 0], ["K", "2a", 0, 0, 0.3084], ["Ta", "2a", 0, 0, 0.6465], ["O", "2a", 0, 0, 0.513], ["O", "4b", 0, 0.5, 0.1631], ["F", "2a", 0, 0, 0.809]], "relaxed_in": "r²SCAN", "starting_structure": "a calculated one, made by putting other elements into a structure from the Materials Project or the Crystallography Open Database and relaxing it with the learned potential PET-OMat"}, "ground_state": {"method": "r²SCAN", "program": "dft", "energy_above_hull_meV_per_atom": 4, "band_gap_eV": 2.86, "band_gap_with_spin_orbit_eV": 2.84, "magnetic_order": "none"}, "run_times": {"this_property": ["HSE06 single point with band energies, 2 runs (7 atoms): 12 s (75 k-points, bands at 1 k-point) and 16 s (147 k-points, bands at 3 k-points) on 16 vCPUs (Intel Xeon).", "HSE06+SOC single point with band energies (7 atoms, 75 k-points, bands at 1 k-point): 59 s on 16 vCPUs (Intel Xeon).", "Together these used 23 vCPU-minutes."]}}